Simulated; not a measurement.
{"material": "β-In₀.₅Ga₁.₅O₃/β-In₀.₂₅Ga₁.₇₅O₃ on β-In₀.₅Ga₁.₅O₃(−201)", "family": "junctions of β-Ga₂O₃'s alloys", "design": {"substrate": "beta-In0.5Ga1.5O3", "face": "-201", "first": "beta-In0.5Ga1.5O3", "second": "beta-In0.25Ga1.75O3"}, "junction": "β-In₀.₅Ga₁.₅O₃/β-In₀.₂₅Ga₁.₇₅O₃ on β-In₀.₅Ga₁.₅O₃(−201)", "structure": "β-gallia", "substrate": "β-In₀.₅Ga₁.₅O₃", "face": "(−201)", "method": {"program": "dft", "version": "0.2.0 for most permittivities and relaxations of superlattices", "settings": "PAW at 520 eV. Each layer is relaxed in r²SCAN as a strained bulk crystal. Its band edges are those of a dielectric-dependent hybrid, which is PBE0 with its share of exact exchange set once to the inverse of the layer's electronic permittivity in r²SCAN. r²SCAN adds the shifts from a finer k-mesh and from spin–orbit coupling. The potentials at the atoms of an r²SCAN superlattice line up the two layers, whose middles are held while the interfaces relax, and the barriers are the mean of its two interfaces'."}, "check_against_measurements": {"summary": "The barrier for electrons was compared with 10 measured junctions of β-(Al,Ga)₂O₃ on β-Ga₂O₃ (Bhuiyan et al., 2020, 2021 and 2023; Wakabayashi et al., 2018), each a valence offset from photoemission plus measured gaps, with up to 52% Al, which was rounded to eighths. Its mean error was 0.07 eV in a value and 0.12 eV in a change between two junctions, but nine of the ten come from one laboratory and are uncertain by 0.15 to 0.2 eV, and four are on (100), which isn't offered here since its calculated value depends by up to 0.2 eV on where the alloy's cell is cut. The barrier for holes, on which the type of alignment rests, failed its check, and the face's effect, alloys with In or more Al, other substrates and the gaps are unchecked.", "properties": {"barrier for electrons": {"bar": "met", "least_change_taken_as_resolved": "0.2 eV"}}, "failed": {"barrier for holes": "an error in a change of 0.133 eV, against a bar of 0.06 and 0.125 for predicting no change"}}, "warnings": "An alloy is one small ordered cell, the interfaces are undoped, and the atoms don't vibrate. Whether a layer could be grown, or would relax its strain, separate or take another structure, is untested.", "definitions": "The barrier for electrons is the second layer's conduction edge less the first's, and that for holes is the first's valence edge less the second's. Of the four methods, the last is the result, and the only one that the check against measurements speaks of. The substrate only sets the lattice in the plane. Strain is positive under tension, against a lattice that in an alloy is interpolated linearly between calculated ones.", "barriers_from_the_first_layer_into_the_second_eV": {"r²SCAN": {"electrons": -0.026, "holes": 0.123}, "HSE06": {"electrons": -0.017, "holes": 0.125}, "dielectric-dependent hybrid": {"electrons": -0.019, "holes": 0.119}, "that hybrid with spin–orbit coupling": {"electrons": -0.019, "holes": 0.119}}, "calculated_alignment": "between straddling and staggered, as one barrier is under 0.1 eV", "layers": [{"material": "β-In₀.₅Ga₁.₅O₃", "is_an_ordered_model_of_an_alloy": true, "strains_along_the_cell_vectors_in_the_plane_percent": [0.0, 0.0], "principal_strains_in_the_plane_percent": [-0.0, 0.0], "strain_along_the_growth_percent": 0.11, "mean_bonds_A": {"In–O": 2.15, "Ga–O": 2.028, "Ga–O in tetrahedra": 1.851}, "electronic_permittivity_r2scan": 3.85, "share_of_exact_exchange": 0.26, "orbitals_of_the_edges_r2scan": {"valence": {"O 2p": 0.986, "Ga 3d": 0.011}, "conduction": {"O 2s": 0.296, "O 2p": 0.023, "In 5s": 0.194, "Ga 4s": 0.473, "Ga 4p": 0.011}}, "gap_eV": {"r²SCAN": 2.492, "HSE06": 3.605, "dielectric-dependent hybrid": 4.42, "that hybrid with spin–orbit coupling": 4.421}, "structure_before_relaxing_A": {"symbols": ["O", "O", "O", "O", "O", "O", "O", "O", "O", "O", "O", "O", "In", "Ga", "In", "Ga", "Ga", "Ga", "Ga", "Ga"], "cell": [[15.257528, 0.0, 0.0], [0.0, 3.133, 0.0], [3.497942, 0.0, 4.768626]], "positions": [[3.398606, 0.0, 1.034792], [11.02737, 1.5665, 1.034792], [13.509583, 0.0, 1.049098], [5.880819, 1.5665, 1.049098], [8.494688, 0.0, 1.263686], [16.123452, 1.5665, 1.263686], [10.260782, 0.0, 3.50494], [2.632018, 1.5665, 3.50494], [5.245887, 0.0, 3.719528], [12.874651, 1.5665, 3.719528], [15.356864, 0.0, 3.733834], [7.7281, 1.5665, 3.733834], [5.208547, 0.0, 0.028612], [12.837311, 1.5665, 0.028612], [13.546923, 0.0, 4.740014], [5.918159, 1.5665, 4.740014], [15.231058, 0.0, 1.835921], [7.602294, 1.5665, 1.835921], [3.524412, 0.0, 2.932705], [11.153176, 1.5665, 2.932705]]}, "structure_after_relaxing_A": {"symbols": ["O", "O", "O", "O", "O", "O", "O", "O", "O", "O", "O", "O", "In", "Ga", "In", "Ga", "Ga", "Ga", "Ga", "Ga"], "cell": [[15.257528, 0.0, 0.0], [0.0, 3.133, 0.0], [3.520369, 0.0, 4.773967]], "positions": [[3.252927, 0.0, 1.079711], [11.217324, 1.5665, 1.049634], [13.636042, -0.0, 0.980652], [5.892024, 1.5665, 1.149895], [8.403776, 0.0, 1.355759], [16.091821, 1.5665, 1.270778], [10.374121, -0.0, 3.418208], [2.686076, 1.5665, 3.503189], [5.141855, 0.0, 3.793314], [12.885873, 1.5665, 3.624072], [15.52497, -0.0, 3.694256], [7.560573, 1.5665, 3.724333], [5.153892, -0.0, -0.015761], [12.973569, 1.5665, -0.005196], [13.624005, 0.0, 4.789728], [5.804328, 1.5665, 4.779163], [15.286246, -0.0, 1.830421], [7.550317, 1.5665, 1.867712], [3.49165, 0.0, 2.943546], [11.227579, 1.5665, 2.906255]]}}, {"material": "β-In₀.₂₅Ga₁.₇₅O₃", "is_an_ordered_model_of_an_alloy": true, "strains_along_the_cell_vectors_in_the_plane_percent": [1.75, 1.52], "principal_strains_in_the_plane_percent": [1.52, 1.75], "strain_along_the_growth_percent": -1.39, "mean_bonds_A": {"In–O": 2.155, "Ga–O": 2.026, "Ga–O in tetrahedra": 1.856}, "electronic_permittivity_r2scan": 3.85, "share_of_exact_exchange": 0.259, "orbitals_of_the_edges_r2scan": {"valence": {"O 2p": 0.985, "Ga 3d": 0.01}, "conduction": {"O 2s": 0.304, "O 2p": 0.015, "In 5s": 0.108, "Ga 4s": 0.565, "Ga 4p": 0.008}}, "gap_eV": {"r²SCAN": 2.589, "HSE06": 3.713, "dielectric-dependent hybrid": 4.52, "that hybrid with spin–orbit coupling": 4.521}, "structure_before_relaxing_A": {"symbols": ["O", "O", "O", "O", "O", "O", "O", "O", "O", "O", "O", "O", "In", "Ga", "Ga", "Ga", "Ga", "Ga", "Ga", "Ga"], "cell": [[15.257528, 0.0, 0.0], [0.0, 3.133, 0.0], [3.42784, 0.0, 4.683944]], "positions": [[3.383394, 0.0, 1.016416], [11.012157, 1.5665, 1.016416], [13.49416, 0.0, 1.030468], [5.865397, 1.5665, 1.030468], [8.476111, 0.0, 1.241245], [16.104875, 1.5665, 1.241245], [10.209256, 0.0, 3.442699], [2.580492, 1.5665, 3.442699], [5.191207, 0.0, 3.653476], [12.819971, 1.5665, 3.653476], [15.301974, 0.0, 3.667528], [7.67321, 1.5665, 3.667528], [5.208126, 0.0, 0.028104], [12.83689, 1.5665, 0.028104], [13.477241, 0.0, 4.65584], [5.848477, 1.5665, 4.65584], [15.204069, 0.0, 1.803318], [7.575305, 1.5665, 1.803318], [3.481299, 0.0, 2.880626], [11.110063, 1.5665, 2.880626]]}, "structure_after_relaxing_A": {"symbols": ["O", "O", "O", "O", "O", "O", "O", "O", "O", "O", "O", "O", "In", "Ga", "Ga", "Ga", "Ga", "Ga", "Ga", "Ga"], "cell": [[15.257528, 0.0, 0.0], [0.0, 3.133, 0.0], [3.533614, 0.0, 4.663981]], "positions": [[3.258185, 0.0, 1.040639], [11.113746, 1.5665, 0.998515], [13.531038, 0.0, 0.999178], [6.01322, 1.5665, 1.103425], [8.600878, 0.0, 1.259479], [16.050615, 1.5665, 1.234252], [10.480647, 0.0, 3.381537], [2.60557, 1.5665, 3.443105], [5.115492, 0.0, 3.688271], [12.956751, 1.5665, 3.693122], [15.377051, 0.0, 3.641708], [7.615111, 1.5665, 3.601378], [5.19964, 0.0, -0.014605], [12.840214, 1.5665, 0.009292], [13.649602, 0.0, 4.655654], [5.822009, 1.5665, 4.638417], [15.214418, 0.0, 1.770384], [7.714328, 1.5665, 1.733339], [3.43676, 0.0, 2.905068], [11.316149, 1.5665, 2.857652]]}}], "superlattice": {"thicknesses_A": {"β-In₀.₂₅Ga₁.₇₅O₃": 14.0, "β-In₀.₅Ga₁.₅O₃": 14.3}, "atoms_held": [1, 4, 7, 10, 13, 16, 19, 22, 25, 28, 31, 34, 37, 40, 43, 46, 49, 52, 55, 58, 61, 64, 67, 70, 73, 76, 79, 82, 85, 88, 91, 94, 97, 100, 103, 106, 109, 112, 115, 118], "structure_before_relaxing_A": {"symbols": ["O", "O", "O", "O", "O", "O", "O", "O", "O", "O", "O", "O", "O", "O", "O", "O", "O", "O", "O", "O", "O", "O", "O", "O", "O", "O", "O", "O", "O", "O", "O", "O", "O", "O", "O", "O", "In", "In", "In", "Ga", "Ga", "Ga", "Ga", "Ga", "Ga", "Ga", "Ga", "Ga", "Ga", "Ga", "Ga", "Ga", "Ga", "Ga", "Ga", "Ga", "Ga", "Ga", "Ga", "Ga", "O", "O", "O", "O", "O", "O", "O", "O", "O", "O", "O", "O", "O", "O", "O", "O", "O", "O", "O", "O", "O", "O", "O", "O", "O", "O", "O", "O", "O", "O", "O", "O", "O", "O", "O", "O", "In", "In", "In", "Ga", "Ga", "Ga", "In", "In", "In", "Ga", "Ga", "Ga", "Ga", "Ga", "Ga", "Ga", "Ga", "Ga", "Ga", "Ga", "Ga", "Ga", "Ga", "Ga"], "cell": [[15.257528, 0.0, 0.0], [0.0, 3.133, 0.0], [5.904421, 0.0, 28.313844]], "positions": [[3.258185, 0.0, 1.040639], [6.791799, 0.0, 5.70462], [10.325413, 0.0, 10.368601], [11.113746, 1.5665, 0.998515], [14.64736, 1.5665, 5.662496], [2.923446, 1.5665, 10.326477], [13.531038, 0.0, 0.999178], [1.807124, 0.0, 5.663159], [5.340738, 0.0, 10.32714], [6.01322, 1.5665, 1.103425], [9.546834, 1.5665, 5.767406], [13.080448, 1.5665, 10.431387], [8.600878, 0.0, 1.259479], [12.134492, 0.0, 5.92346], [15.668106, 0.0, 10.587441], [0.793087, 1.5665, 1.234252], [4.326701, 1.5665, 5.898233], [7.860315, 1.5665, 10.562214], [10.480647, 0.0, 3.381537], [14.014261, 0.0, 8.045518], [17.547875, 0.0, 12.709499], [2.60557, 1.5665, 3.443105], [6.139184, 1.5665, 8.107086], [9.672798, 1.5665, 12.771067], [5.115492, 0.0, 3.688271], [8.649106, 0.0, 8.352252], [12.18272, 0.0, 13.016233], [12.956751, 1.5665, 3.693122], [16.490365, 1.5665, 8.357103], [4.766451, 1.5665, 13.021084], [15.377051, 0.0, 3.641708], [3.653137, 0.0, 8.305689], [7.186751, 0.0, 12.96967], [7.615111, 1.5665, 3.601378], [11.148725, 1.5665, 8.265359], [14.682339, 1.5665, 12.92934], [11.104061, 0.0, 28.299239], [8.733254, 0.0, 4.649376], [12.266868, 0.0, 9.313357], [12.840214, 1.5665, 0.009292], [1.1163, 1.5665, 4.673273], [4.649914, 1.5665, 9.337254], [13.649602, 0.0, 4.655654], [17.183216, 0.0, 9.319635], [5.459302, 0.0, 13.983616], [5.822009, 1.5665, 4.638417], [9.355623, 1.5665, 9.302398], [12.889237, 1.5665, 13.966379], [15.214418, 0.0, 1.770384], [3.490504, 0.0, 6.434365], [7.024118, 0.0, 11.098346], [7.714328, 1.5665, 1.733339], [11.247942, 1.5665, 6.39732], [14.781556, 1.5665, 11.061301], [3.43676, 0.0, 2.905068], [6.970374, 0.0, 7.569049], [10.503988, 0.0, 12.23303], [11.316149, 1.5665, 2.857652], [14.849763, 1.5665, 7.521633], [3.125849, 1.5665, 12.185614], [13.853769, 0.0, 15.071654], [17.374138, 0.0, 19.845621], [5.636979, 0.0, 24.619588], [6.560638, 1.5665, 15.041577], [10.081007, 1.5665, 19.815544], [13.601376, 1.5665, 24.589511], [8.979356, 0.0, 14.972595], [12.499725, 0.0, 19.746562], [16.020094, 0.0, 24.520529], [16.492866, 1.5665, 15.141838], [4.755707, 1.5665, 19.915805], [8.276076, 1.5665, 24.689772], [3.74709, 0.0, 15.347702], [7.267459, 0.0, 20.121669], [10.787828, 0.0, 24.895636], [11.435135, 1.5665, 15.262721], [14.955504, 1.5665, 20.036688], [18.475873, 1.5665, 24.810655], [5.717435, 0.0, 17.410151], [9.237804, 0.0, 22.184118], [12.758173, 0.0, 26.958085], [13.286918, 1.5665, 17.495132], [16.807287, 1.5665, 22.269099], [20.327656, 1.5665, 27.043066], [15.742697, 0.0, 17.785257], [19.263066, 0.0, 22.559224], [7.525907, 0.0, 27.333191], [8.229187, 1.5665, 17.616015], [11.749556, 1.5665, 22.389982], [15.269925, 1.5665, 27.163949], [10.868284, 0.0, 17.686199], [14.388653, 0.0, 22.460166], [17.909022, 0.0, 27.234133], [18.161415, 1.5665, 17.716276], [6.424256, 1.5665, 22.490243], [9.944625, 1.5665, 27.26421], [15.754734, 0.0, 13.976182], [4.017575, 0.0, 18.750149], [7.537944, 0.0, 23.524116], [8.316883, 1.5665, 13.986747], [11.837252, 1.5665, 18.760714], [15.357621, 1.5665, 23.534681], [8.967319, 0.0, 18.781671], [12.487688, 0.0, 23.555638], [10.103636, 0.0, 0.015761], [16.40517, 1.5665, 18.771106], [19.925539, 1.5665, 23.545073], [2.283959, 1.5665, 0.005196], [10.62956, 0.0, 15.822364], [14.149929, 0.0, 20.596331], [17.670298, 0.0, 25.370298], [18.151159, 1.5665, 15.859655], [6.414, 1.5665, 20.633622], [9.934369, 1.5665, 25.407589], [14.092492, 0.0, 16.935489], [17.612861, 0.0, 21.709456], [5.875702, 0.0, 26.483423], [6.570893, 1.5665, 16.898198], [10.091262, 1.5665, 21.672165], [13.611631, 1.5665, 26.446132]]}, "structure_after_relaxing_A": {"symbols": ["O", "O", "O", "O", "O", "O", "O", "O", "O", "O", "O", "O", "O", "O", "O", "O", "O", "O", "O", "O", "O", "O", "O", "O", "O", "O", "O", "O", "O", "O", "O", "O", "O", "O", "O", "O", "In", "In", "In", "Ga", "Ga", "Ga", "Ga", "Ga", "Ga", "Ga", "Ga", "Ga", "Ga", "Ga", "Ga", "Ga", "Ga", "Ga", "Ga", "Ga", "Ga", "Ga", "Ga", "Ga", "O", "O", "O", "O", "O", "O", "O", "O", "O", "O", "O", "O", "O", "O", "O", "O", "O", "O", "O", "O", "O", "O", "O", "O", "O", "O", "O", "O", "O", "O", "O", "O", "O", "O", "O", "O", "In", "In", "In", "Ga", "Ga", "Ga", "In", "In", "In", "Ga", "Ga", "Ga", "Ga", "Ga", "Ga", "Ga", "Ga", "Ga", "Ga", "Ga", "Ga", "Ga", "Ga", "Ga"], "cell": [[15.257528, 0.0, 0.0], [0.0, 3.133, 0.0], [5.904421, 0.0, 28.313844]], "positions": [[3.233814, -0.0, 1.042556], [6.791799, 0.0, 5.70462], [10.330628, -0.0, 10.379233], [11.250421, 1.5665, 1.022774], [14.64736, 1.5665, 5.662496], [2.926762, 1.5665, 10.333473], [13.601441, 0.0, 0.95171], [1.807124, 0.0, 5.663159], [5.35192, -0.0, 10.336179], [5.897774, 1.5665, 1.096853], [9.546834, 1.5665, 5.767406], [13.090761, 1.5665, 10.436236], [8.420716, -0.0, 1.313494], [12.134492, 0.0, 5.92346], [15.670712, -0.0, 10.591562], [0.81352, 1.5665, 1.243922], [4.326701, 1.5665, 5.898233], [7.86263, 1.5665, 10.572216], [10.466865, 0.0, 3.342945], [14.014261, 0.0, 8.045518], [17.540777, -0.0, 12.722112], [2.610851, 1.5665, 3.449189], [6.139184, 1.5665, 8.107086], [9.675873, 1.5665, 12.78518], [5.120547, 0.0, 3.687302], [8.649106, 0.0, 8.352252], [12.195152, -0.0, 13.039039], [12.972602, 1.5665, 3.709502], [16.490365, 1.5665, 8.357103], [4.755768, 1.5665, 13.038501], [15.382229, -0.0, 3.645889], [3.653137, 0.0, 8.305689], [7.187877, -0.0, 13.003353], [7.585082, 1.5665, 3.643419], [11.148725, 1.5665, 8.265359], [14.694873, 1.5665, 12.949223], [11.048024, 0.0, 28.26244], [8.733254, 0.0, 4.649376], [12.267643, -0.0, 9.327361], [12.957889, 1.5665, -0.056527], [1.1163, 1.5665, 4.673273], [4.658068, 1.5665, 9.351875], [13.664687, -0.0, 4.673951], [17.183216, 0.0, 9.319635], [5.44648, -0.0, 14.001519], [5.815554, 1.5665, 4.660212], [9.355623, 1.5665, 9.302398], [12.902698, 1.5665, 13.994351], [15.245634, 0.0, 1.775076], [3.490504, 0.0, 6.434365], [7.034196, -0.0, 11.128492], [7.561177, 1.5665, 1.792524], [11.247942, 1.5665, 6.39732], [14.788802, 1.5665, 11.080836], [3.44218, 0.0, 2.90181], [6.970374, 0.0, 7.569049], [10.510454, -0.0, 12.255159], [11.346101, 1.5665, 2.880983], [14.849763, 1.5665, 7.521633], [3.118563, 1.5665, 12.197126], [13.881479, 0.0, 15.069998], [17.374138, 0.0, 19.845621], [5.632373, 0.0, 24.607902], [6.435179, 1.5665, 15.015286], [10.081007, 1.5665, 19.815544], [13.601234, 1.5665, 24.582927], [8.918455, -0.0, 15.013217], [12.499725, 0.0, 19.746562], [16.009332, 0.0, 24.512042], [16.608127, 1.5665, 15.144104], [4.755707, 1.5665, 19.915805], [8.263975, 1.5665, 24.684294], [3.92582, 0.0, 15.289416], [7.267459, 0.0, 20.121669], [10.783358, 0.0, 24.886878], [11.421408, 1.5665, 15.255532], [14.955504, 1.5665, 20.036688], [18.473363, 1.5665, 24.800103], [5.730151, -0.0, 17.445172], [9.237804, 0.0, 22.184118], [12.763347, 0.0, 26.940809], [13.283263, 1.5665, 17.490552], [16.807287, 1.5665, 22.269099], [20.328319, 1.5665, 27.026395], [15.738924, -0.0, 17.788571], [19.263066, 0.0, 22.559224], [7.515214, 0.0, 27.311637], [8.211454, 1.5665, 17.597258], [11.749556, 1.5665, 22.389982], [15.280032, 1.5665, 27.15463], [10.863894, 0.0, 17.682068], [14.388653, 0.0, 22.460166], [17.909706, 0.0, 27.200035], [18.193578, 1.5665, 17.672848], [6.424256, 1.5665, 22.490243], [9.931565, 1.5665, 27.241442], [15.810429, -0.0, 14.008631], [4.017575, 0.0, 18.750149], [7.536756, 0.0, 23.509609], [8.204154, 1.5665, 14.053729], [11.837252, 1.5665, 18.760714], [15.349777, 1.5665, 23.52132], [8.954276, 0.0, 18.763902], [12.487688, 0.0, 23.555638], [10.122532, 0.0, 0.002914], [16.411169, 1.5665, 18.752675], [19.925539, 1.5665, 23.545073], [2.272154, 1.5665, -0.022838], [10.604421, -0.0, 15.816976], [14.149929, 0.0, 20.596331], [17.66075, 0.0, 25.340924], [18.302712, 1.5665, 15.798819], [6.414, 1.5665, 20.633622], [9.926559, 1.5665, 25.385432], [14.089504, -0.0, 16.939275], [17.612861, 0.0, 21.709456], [5.871781, 0.0, 26.460524], [6.540959, 1.5665, 16.87561], [10.091262, 1.5665, 21.672165], [13.621418, 1.5665, 26.437262]]}}, "run_times": ["r²SCAN relaxation of a strained layer in the DFT code, 2 runs (20 atoms): 62 to 76 s each on 16 vCPUs (AMD EPYC).", "r²SCAN bands and permittivity of a strained layer in the DFT code, 2 runs (20 atoms): 75 to 77 s each on 16 vCPUs (AMD EPYC).", "r²SCAN, HSE06, dielectric-dependent hybrid and spin–orbit levels of a strained layer in the DFT code, 2 runs (20 atoms): 52 to 76 s each on 16 vCPUs (AMD EPYC).", "r²SCAN relaxation of the superlattice (120 atoms): 116 s on 16 vCPUs (AMD EPYC)."]}